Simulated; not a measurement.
{"formula": "RbTl2UCl8", "space_group": "P2/m", "property": "band gap", "method": {"name": "HSE06, without phonons or spin–orbit coupling", "program": "dft", "known_error": "We have no test on such magnets, and in our tests on four magnetic dioxides of actinides HSE06 missed the measured gap by 0.3 eV on average."}, "notes": ["The least direct gap is taken within one spin.", "HSE06's band edges were sought on its k-mesh, at points where the ground state's bands lie at or near their edges, and where its own levels pointed to a narrower gap. So a place that symmetry doesn't fix is usually taken from those bands, and is only rough.", "Spin–orbit coupling, which is left out, splits a partly filled f shell, and may change this gap markedly.", "Coordinates of k are in the reciprocal axes of the conventional cell.", "The remaining notes are on the crystal's structure and ground state.", "A partly filled 5f shell has several states in r²SCAN, and a calculation can end in one that is up to 0.1 eV per atom above the lowest, with another gap and another ranking of the magnetic orders. In our tests against measurement, r²SCAN bound uranium's fluorides and chlorides too strongly, by 0.06 to 0.24 eV per atom, and most at its highest valences.", "The ground state's moments on uranium are the spins alone, without the orbital moments that spin–orbit coupling brings. The real moments on uranium, and their order, may be quite different, or they may vanish.", "r²SCAN puts the filled 5f levels of uranium too high and the empty ones too low, so the real gap may be much wider than r²SCAN's, as it was by 1.5 to 2 eV in our tests of three dioxides.", "r²SCAN+rVV10 can choose the wrong magnetic order, or give one to a crystal that really has none."], "caution": "The crystal's structure or ground state is in some doubt; see the notes after the results.", "structure": {"cell": {"a": 5.796, "b": 9.689, "c": 7.308, "beta": 106.59}, "sites": [["Rb", "1a", 0, 0, 0], ["Tl", "2l", 0.5, 0.2242, 0.5], ["U", "1b", 0, 0.5, 0], ["Cl", "2m", 0.5729, 0, 0.2611], ["Cl", "2n", 0.4256, 0.5, 0.2091], ["Cl", "4o", 0.0693, 0.3085, 0.7819]], "relaxed_in": "r²SCAN+rVV10", "starting_structure": "a calculated one from the Alexandria database"}, "values": {"band_gap_eV": 1.96, "gap_type": "between opposite spins", "valence_top_at": "near k = (0.21, 0, −0.35)", "conduction_bottom_at": "zone-boundary point k = (0.5, 0, 0)", "least_direct_gap_eV": 1.99, "least_direct_gap_at": "zone-boundary point k = (0.5, 0, −0.5)", "band_gap_with_spin_orbit_eV": null}, "ground_state": {"method": "r²SCAN+rVV10", "program": "dft", "energy_above_hull_meV_per_atom": 73, "band_gap_eV": 1.18, "band_gap_with_spin_orbit_eV": 1.09, "magnetic_order": "ferromagnetic", "kind_of_order_is_decided_in_this_method": false}, "notes_on_the_results": {"notes": ["The valence top is in the minority spin, and the conduction bottom in the other.", "HSE06 with spin–orbit coupling isn't set up here for magnets. The change that the coupling makes in r²SCAN+rVV10 would leave a gap of 1.86 eV, but what it does to this partly filled shell there needn't hold in HSE06.", "The remaining notes are on the crystal's structure and ground state.", "The crystal's relaxation moved far from the starting structure.", "The crystal's strongest bonds, judged by their lengths, formed layers before its relaxation, and now form a three-dimensional network.", "The magnetic order is undecided, since the lowest states are too close to rank with confidence."]}, "run_times": {"this_property": ["HSE06 single point with band energies, 2 runs (12 atoms, 24 k-points, bands at 6 k-points, spin-polarised): 4.2 to 5.8 min each on 16 vCPUs (Intel Xeon).", "PBEsol+U single point, 2 runs (12 atoms, 6 k-points, spin-polarised): 14 to 29 s each on 4 vCPUs (Intel Xeon).", "PBEsol+U search for the lowest filling of the orbitals (12 atoms, 6 k-points, spin-polarised, light settings): 3.0 min on 4 vCPUs (Intel Xeon).", "Together these used 2.9 vCPU-hours."]}}